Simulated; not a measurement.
{"formula": "LaOBr", "space_group": "P4/nmm", "property": "surface energy and band edges", "of": {"face": "(0 0 1)", "termination": "Br, with La at 1.53 Å beneath it as cut"}, "method": {"name": "r²SCAN on a slab, with HSE06 for the band edges that are marked so", "program": "dft", "known_error": "In our tests on ten faces, ionisation energies were on average 0.4 eV off in HSE06 and 0.8 in r²SCAN, and up to 1.1 and 1.7 too low (MgO), and seven faces' affinities 0.3 and 0.4 eV off on average, and up to 0.9 and 1.2; the surface energy is untested."}, "notes": ["The cut breaks 11.7 La–Br (3.71 Å) bonds per nm², for the two new faces together.", "The slab is bare and stoichiometric. A learned potential (PET-OMat) chose its cut and starting positions, from which r²SCAN relaxed it, with its middle held. A reconstruction may have been missed.", "The remaining notes are on the crystal's structure and ground state.", "The gap in r²SCAN is typically 20 to 30% too narrow, by our tests."], "caution": "Some of these results are doubtful; see the notes after them.", "values": {"surface_energy_J_per_m2": 0.088, "ionisation_energy_eV": 7.35, "electron_affinity_eV": 3.05, "ionisation_energy_hse06_eV": 7.85, "electron_affinity_hse06_eV": 2.55, "gap_at_face_eV": 4.29, "tensile_surface_stress_averaged_over_directions_N_per_m": 0.9, "outer_atoms_move_out_from_slab_middle_A": {"Br": 0.07}}, "structure": {"origin_choice": 2, "cell": {"a": 4.142, "c": 7.647}, "sites": [["La", "2c", 0.25, 0.25, 0.1572], ["O", "2a", 0.75, 0.25, 0], ["Br", "2c", 0.25, 0.25, 0.6427]], "relaxed_in": "r²SCAN", "starting_structure": "a measured one from the Crystallography Open Database", "slab": {"atoms": 18, "thickness_A": 22.9, "surface_cell": {"a": 4.14, "b": 4.14, "gamma": 90.0}}}, "ground_state": {"method": "r²SCAN", "program": "dft", "energy_above_hull_meV_per_atom": 0, "magnetic_order": "none"}, "notes_on_the_results": {"notes": ["The face is weakly bound and r²SCAN lacks long-range dispersion forces, so its surface energy may be too low."]}, "run_times": {"this_property": ["The learned potential PET-OMat, first guess at the structure, which DFT may not use (6 atoms): 9 s on 4 vCPUs (AMD EPYC).", "The learned potential PET-OMat, screening and relaxations of candidate slabs (at most 128 atoms, 13 faces): 97 s on 16 vCPUs (Intel Xeon).", "r²SCAN relaxation in a fixed cell (12 atoms, 16 k-points, cell with vacuum, 4 steps): 13 s on 4 vCPUs (Intel Xeon 6975P-C).", "r²SCAN single point, 2 runs: 3 s (6 atoms, 100 k-points) and 5 s (12 atoms, 25 k-points, cell with vacuum) on 4 vCPUs.", "r²SCAN relaxation in a fixed cell (18 atoms, 16 k-points, cell with vacuum, 2 steps): 21 s on 4 vCPUs (Intel Xeon).", "r²SCAN single point, 2 runs (cell with vacuum): 10 s (12 atoms, 9 k-points) and 29 s (18 atoms, 25 k-points) on 4 vCPUs (Intel Xeon).", "r²SCAN single point with band energies (18 atoms, 25 k-points, bands at 23 k-points, cell with vacuum): 8 s on 16 vCPUs (Intel Xeon).", "r²SCAN single point with band energies (6 atoms, 75 k-points, bands at 1 k-point): 7 s on 4 vCPUs (Intel Xeon).", "HSE06 single point with band energies (6 atoms, 75 k-points, bands at 1 k-point): 8 s on 16 vCPUs (Intel Xeon).", "HSE06 single point (12 atoms, 9 k-points, cell with vacuum): 8 s on 16 vCPUs (Intel Xeon).", "Together these used 39 vCPU-minutes."]}}